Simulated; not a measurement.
{"formula": "BaV13O18", "space_group": "P1", "property": "magnetic ground state among collinear orders", "method": {"name": "r²SCAN+U (U = 1 eV on V)", "program": "dft", "known_error": "On oxides and halides with a U in our tests, it told rightly whether a magnet has a net moment or is an antiferromagnet in 158 of 184, missed measured ordered moments by 0.3 μB on average, and gave an order to 10 of 11 that really have none. Its competing phases and elements may have used one too. Put on one zero, their energies agreed within 0.13 meV per atom in nine of ten, but about one magnetic run in fifty ended in another state."}, "notes": ["The moments are spins alone, and a site's is that within a sphere whose radius is about 0.4 of its atom's shortest bond.", "A label such as V8 counts that element's sites, in the structure's order.", "In our tests on oxides, the gap in r²SCAN with a U missed measured ones by 0.5 eV on average, and was about as often too wide as too narrow."], "caution": "Some of these results are doubtful; see the notes after them.", "values": {"magnetic_order": "antiferromagnetic", "kind_of_order_is_decided_in_this_method": true, "net_moment_μB_per_formula_unit": 0.0, "site_moments_μB": {"V8": [1.61, -1.61], "V13": [1.82, -1.82], "V10": [1.8, -1.8], "V5": [1.98, -1.98], "V11": [1.8, -1.8], "V2": [1.77, -1.77], "V7": [1.7, -1.7], "V12": [1.81, -1.81], "V3": [1.53, -1.53], "V9": [1.58, -1.58], "V4": [1.47, -1.47], "V1": [1.65, -1.65], "V6": [1.58, -1.58]}, "list_of_orders": [{"order": "the ground state's order (spins opposed in none of the V1–V13 pairs at 2.75 Å, none of the V10–V7 pairs at 2.81 Å, all of the V6–V8 pairs at 2.83 Å, all of the V1–V2 pairs at 3.96 Å, all of the V13–V8 pairs at 4.04 Å and all of the V1–V6 pairs at 4.04 Å)", "energy_meV_per_magnetic_atom": -178}, {"order": "spins opposed in all of the V1–V13 pairs at 2.75 Å, none of the V10–V7 pairs at 2.81 Å, none of the V6–V8 pairs at 2.83 Å, none of the V1–V2 pairs at 3.96 Å, none of the V13–V8 pairs at 4.04 Å and all of the V1–V6 pairs at 4.04 Å", "energy_meV_per_magnetic_atom": -137}, {"order": "spins opposed in all of the V1–V13 pairs at 2.75 Å, all of the V10–V7 pairs at 2.81 Å, all of the V6–V8 pairs at 2.83 Å, none of the V1–V2 pairs at 3.96 Å, none of the V13–V8 pairs at 4.04 Å and none of the V1–V6 pairs at 4.04 Å", "energy_meV_per_magnetic_atom": -118}, {"order": "spins opposed in all of the V1–V13 pairs at 2.75 Å, all of the V10–V7 pairs at 2.81 Å, all of the V6–V8 pairs at 2.83 Å, all of the V1–V2 pairs at 3.96 Å, all of the V13–V8 pairs at 4.04 Å and all of the V1–V6 pairs at 4.04 Å", "energy_meV_per_magnetic_atom": -103}, {"order": "parallel spins", "energy_meV_per_magnetic_atom": 0}]}, "structure": {"cell": {"a": 7.229, "b": 7.701, "c": 7.815, "alpha": 111.2, "beta": 107.12, "gamma": 107.51}, "sites": [["Ba", "1a", 0.0013, -0.0004, -0.0065], ["V", "1a", 0.0845, 0.1961, 0.51], ["V", "1a", 0.1173, 0.6837, 0.1888], ["V", "1a", 0.2285, 0.637, 0.5716], ["V", "1a", 0.3427, 0.5753, 0.9411], ["V", "1a", 0.3988, 0.0536, 0.6295], ["V", "1a", 0.4435, 0.5144, 0.3136], ["V", "1a", 0.5091, 0.0128, 0.9999], ["V", "1a", 0.5729, 0.4906, 0.6805], ["V", "1a", 0.6104, 0.9571, 0.3686], ["V", "1a", 0.6592, 0.4191, 0.0528], ["V", "1a", 0.7688, 0.3697, 0.4241], ["V", "1a", 0.8894, 0.3271, 0.8091], ["V", "1a", 0.9351, 0.8123, 0.4885], ["O", "1a", 0.0629, 0.4596, 0.6734], ["O", "1a", 0.1131, 0.9462, 0.3636], ["O", "1a", 0.1755, 0.4349, 0.0534], ["O", "1a", 0.2197, 0.8963, 0.7361], ["O", "1a", 0.2742, 0.385, 0.4345], ["O", "1a", 0.3358, 0.8364, 0.0984], ["O", "1a", 0.3885, 0.336, 0.7829], ["O", "1a", 0.3991, 0.7746, 0.441], ["O", "1a", 0.4836, 0.2676, 0.1668], ["O", "1a", 0.5024, 0.7275, 0.8227], ["O", "1a", 0.6085, 0.2255, 0.5474], ["O", "1a", 0.6233, 0.6821, 0.221], ["O", "1a", 0.6854, 0.1609, 0.894], ["O", "1a", 0.737, 0.6357, 0.5698], ["O", "1a", 0.7874, 0.1029, 0.2658], ["O", "1a", 0.8344, 0.5765, 0.9442], ["O", "1a", 0.9015, 0.0694, 0.6247], ["O", "1a", 0.9487, 0.5416, 0.3243]], "relaxed_in": "r²SCAN+U (U = 1 eV on V)", "starting_structure": "a calculated one from the Materials Project"}, "ground_state": {"method": "r²SCAN+U", "program": "dft", "energy_above_hull_meV_per_atom": 2}, "notes_on_the_results": {"notes": ["By their coarse meshes of k-points, the list's energies can be several meV off.", "Spins are parallel out to 2.81 Å, and opposed in all of the V6–V8 pairs at 2.83 Å and in none of the V11–V9 pairs at 2.85 Å. The pairs that O bridges at over 140° are V–O–V at 3.96 to 4.34 Å (167 to 176°), 1/3 opposed.", "This is the lowest state found from 66 collinear starts. The list's distances and energies, per V, are from rougher runs with fewer k-points, on one structure close to the final one. With the two compared states relaxed and with the full k-points, this state lies 117 meV per V below parallel spins. The list leaves out further states, from −115 up. In the list, the states at −103 and 0 are metals.", "The electrons with a U may settle in several states, and this is the lowest that a search found in this cell."]}}